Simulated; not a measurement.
{"property": "capture of carriers at a defect's level", "host": "monoclinic ZrO₂", "formula": "ZrO2", "space_group": "P2_1/c", "defect": "Cu on a site of Zr", "symbol": "Cu_Zr", "level": "(+1/0)", "series": ["Capture at the levels of Cu_Zr in monoclinic ZrO₂", "Capture at the (+1/0) level of Cu_Zr in monoclinic ZrO₂, alone and with a neighbouring defect", "Capture at the (+1/0) level of defects on a site of Zr in monoclinic ZrO₂", "Capture at the (+1/0) level of Cu on a cation's site, in several hosts"], "method": "Every value is calculated by DFT, and not measured, in our plane-wave PAW DFT code. Each is under its method's name: the screened hybrid HSE06; DD-r²SCAN, which is r²SCAN with a share of 1/ε∞ = 0.206 of unscreened exact exchange; the middle-range hybrid HISS; or plain r²SCAN, whose gap is too narrow. The cell has 144 sites, on r²SCAN's lattice, with one mean-value k-point and smooth cutoffs centred on 510 eV (HSE06 and HISS) and 540 eV (DD-r²SCAN and r²SCAN). Each charge's start came from a search of many sites, shapes and spins in r²SCAN and HSE06. HSE06 relaxed those starts. To find two states that a downhill path joins, one charge's structure is then given the other charge and relaxed. Each method relaxed both states at those spins, and followed each along the line through the minima, with closed shells kept unpolarised. Lower electronic states were searched for at both minima's structures, and not at the other points. The points take a looser SCF tolerance than the default, which moved a test's energy by under 0.2 meV. Where the carrier leaves its orbital on the defect, the difference of the two curves is extended as a straight line. Levels have Kumagai and Oba's correction (Phys. Rev. B 89, 195205), and count from that method's own band edges. The ions beyond the cell are added, as a second vibration that a point charge displaces, to the relaxation energies, Huang–Rhys factors, light, barriers and cross-sections. Cross-sections follow Alkauskas, Yan and Van de Walle (Phys. Rev. B 90, 075202), on each method's anharmonic curves. All take HSE06's electron–phonon coupling with the bands within 26 meV of the edge, uncorrected for the cell's charge, and a point charge's Sommerfeld factor at HSE06's harmonic mean mass. That analysis is by our own code. There is no spin–orbit coupling, dispersion term, vibrational entropy or narrowing of the gap by vibrations.", "lab_check": {"result": "This kind missed most of the marks that were set before it was compared with measurements. Only its levels passed. The figures are HSE06's, mostly for Si, Ge and GaN, and no gate oxide or silicon nitride was checked.", "levels": "Passed in HSE06 and DD-r²SCAN, and missed in the other two. 55 of 57 were found, and missed by 0.13 eV on average (10% of the gap), and by up to 0.67. DD-r²SCAN's missed by 0.13, HISS's by 0.18 and r²SCAN's by 0.28. Differences within a host missed by 0.14 eV, which is 90% of their mean size, though those over 0.2 eV had the right sign in 93% of pairs. The only three in oxides (Ga₂O₃ and ZnO) were all about 0.4 eV too shallow (34 to 71% of their depth). HSE06's gaps of GaN and AlN are 8% too narrow, and the other hybrids' 5 to 16% too wide. Oxides' gaps may be further off.", "relaxation_energies": "Missed. 20 were too large by 0.17 eV on average (53% of the measured mean), as an offset and not a factor, and the other hybrids' were larger still. In GaN about 0.07 eV of that comes from how the measured ones are defined. Changes within a host were good to 28%, and those over 0.1 eV had the right sign in 96% of pairs. Ten phonon energies were 37% too low, largely as they leave out the ions beyond the cell.", "light": "Missed. All 16 energies were too low, by 0.45 eV on average (17%; DD-r²SCAN's missed by 12% and HISS's by 11%) and by up to 1.3 in ZnO, though changes over 0.2 eV within a host all had the right sign. Ten widths in GaN were within 11% on average, but their order was unreliable.", "cross_sections": "Missed badly. 30 of 44 got a value. The 16 that release under three times their relaxation energy were off by a median factor of 10, and by up to 10⁵. The other 14 were off by a median factor of about 6,000, and by up to 10¹⁰ or more, nearly all too low, as were all 7 at attractive centres.", "barriers": "Missed. The cross-sections' own had a value for only 11, which missed by 0.02 eV on average, or as much as their size. Of the 16 classical barriers on the curves, 8 were under 0.1 eV, and the rest were 0.12 to 2.3 eV. So a high barrier or a small cross-section here doesn't show that the real capture is slow."}, "known_error": "A random sample, of 69 levels of 25 defects, was repeated in HSE06 in a cell about twice as large, at one k-point. In gaps over 2 eV the levels moved by 0.3% of the gap on average, the relaxation energies by 1.5% of their mean and the barriers by 5% of theirs. In narrower gaps those were 1.3%, 7% and 27%, the last mostly in a few cases. Cross-sections typically moved under twofold, but at worst by over 10⁵ (in Ge). By the later, fuller set of those repeats, about one in nine distances between the minima, and one in seven Huang–Rhys factors, moved by 10% or more. Searching 26 crossings in all coordinates changed their barriers by about 20% of their mean, and lowered 5 by over 0.1 eV. In a small cell, VASP's HSE06 repeated 172 sums of the two relaxation energies to 0.3% of their mean in the wider gaps, and to 0.5% in the narrower. In one more it ended in another electronic state, and was 55% higher. A barrier that rests on an extended curve is rough. Searching 47 defects again, with three times the random moves, found a state that was over 0.1 eV lower at 5 of their 154 stable charges (3%), all in oxides.", "definitions": "Q is the mass-weighted distance along the straight line from the higher charge's minimum (x = 0) to the lower's (x = 1). A charge's relaxation energy is its energy at the other's structure above its own minimum. Its phonon energy is from the cell's curvature along Q about that minimum, and its Huang–Rhys factor counts the phonons in its relaxation. A barrier on the curves is the least classical energy at which the two states meet, with the carrier at its band's edge. Tunnelling or a crossing off the line can make a real activation energy far lower, and a repulsive centre's field adds to it. Marcus's is (released − λ)²/4λ, for the mean relaxation energy λ, where the two are within twofold. A capture is inverted if it releases more than the final charge's relaxation energy. Light's energies are vertical ones, between the level and that band's edge. They're given where they lie in the gap and both charges keep the carrier on the defect, and don't show that it glows. A width is at half height, for a Gaussian. It takes one vibration along the line for all those in the cell, and so is narrower than they would give wherever soft and stiff ones both take part. A cross-section is for direct capture by many phonons alone, into one final structure, and is the coefficient over √(3kT/m), with the density-of-states mass. It leaves out capture through excited or hydrogen-like states, other vibrations, Auger capture and light, so a real one can be far larger. The carrier is taken to be in its band, though many oxides trap holes by themselves. A host's atom between the sites, with an empty site beside it, has sometimes just swung aside by about 1 Å, with its bonds whole. A small v is a vacancy.", "notes_with_values_in_HSE06_unless_they_name_another_method": ["In this host HSE06 traps a hole with no defect, about 0.18 eV from its band's edge. So a defect binds one only by as much as its level is deeper than that.", "Some of these results are doubtful; see the notes after them."], "band_gap_eV": {"HSE06": 5.29, "DD-r²SCAN": 6.01, "HISS": 6.14, "r²SCAN": 4.15}, "level_above_valence_band_eV": {"HSE06": 0.5, "DD-r²SCAN": 0.92, "HISS": 1.02}, "distance_between_the_minima_u½Å": {"HSE06": 2.7, "DD-r²SCAN": 2.74, "HISS": 2.81}, "longest_move_of_an_atom_Å": {"HSE06": 0.19, "DD-r²SCAN": 0.19, "HISS": 0.19}, "part_of_each_relaxation_energy_from_ions_beyond_the_cell_eV": 0.27, "states": [{"charge": 1, "net_spin_μB": 2, "structure_in_HSE06": "One Cu lies 0.76 Å from a 7-fold site of Zr, with 4 O at 1.80 to 1.84 Å.", "relaxation_is_a_rough_one_from_an_extended_curve_in": "HSE06 and DD-r²SCAN", "relaxation_energy_eV": {"HSE06": 0.95, "DD-r²SCAN": 1.07, "HISS": 1.2}, "phonon_energy_meV": {"HSE06": 28, "DD-r²SCAN": 29, "HISS": 30}, "Huang_Rhys_factor": {"HSE06": 27.0, "DD-r²SCAN": 31.0, "HISS": 34.0}}, {"charge": 0, "net_spin_μB": 1, "structure_in_HSE06": "One Cu lies 0.80 Å from a 7-fold site of Zr, with 4 O at 1.80 to 1.88 Å.", "relaxation_energy_eV": {"HSE06": 1.04, "DD-r²SCAN": 1.09, "HISS": 1.17}, "phonon_energy_meV": {"HSE06": 33, "DD-r²SCAN": 34, "HISS": 34}, "Huang_Rhys_factor": {"HSE06": 26.0, "DD-r²SCAN": 27.0, "HISS": 29.0}}], "electron_capture": {"reaction": "Cu_Zr(+1) + e⁻ → Cu_Zr(0)", "centre": "attractive", "energy_released_eV": {"HSE06": 4.79, "DD-r²SCAN": 5.09, "HISS": 5.11}, "barrier_rests_on_an_extended_curve_in": "HSE06, DD-r²SCAN and HISS", "barrier_on_the_curves_eV": {"HSE06": "over 2.5", "DD-r²SCAN": "over 2.5", "HISS": "over 2.5"}, "Marcus's_barrier_eV": {"HSE06": "over 2.5", "DD-r²SCAN": "over 2.5", "HISS": "over 2.5"}, "emitted_light_eV": {"HSE06": 3.75, "DD-r²SCAN": 4.0, "HISS": 3.95}, "its_width_at_0_K_eV": {"HSE06": 0.49, "DD-r²SCAN": 0.5, "HISS": 0.51}, "doubts_on_the_cross_section": "In HSE06 the capture releases over three times its relaxation energy, where one vibration gives far too little, and other routes usually take over. An attractive centre often captures much faster through its hydrogen-like states.", "direct_multiphonon_cross_section_at_300_K_cm²": {"HSE06": "under 1e-24", "DD-r²SCAN": "under 1e-24", "HISS": "under 1e-24"}, "in_HSE06": {"coupling_eV_per_u½Å": 0.031, "coupling_taken_at": "Cu_Zr(+1)", "Sommerfeld_factor_at_300_K": 9.7}}, "hole_capture": {"reaction": "Cu_Zr(0) + h⁺ → Cu_Zr(+1)", "centre": "neutral", "energy_released_eV": {"HSE06": 0.5, "DD-r²SCAN": 0.92, "HISS": 1.02}, "barrier_rests_on_an_extended_curve_in": "HSE06 and DD-r²SCAN", "barrier_on_the_curves_eV": {"HSE06": 0.06, "DD-r²SCAN": 0.01, "HISS": 0.01}, "Marcus's_barrier_eV": {"HSE06": 0.06, "DD-r²SCAN": 0.01, "HISS": 0.01}, "absorbed_light_that_frees_the_carrier_eV": {"HSE06": 1.54, "DD-r²SCAN": 2.01, "HISS": 2.19}, "doubts_on_the_cross_section": "A value over 1.3e-14 cm² passes what s-wave scattering allows at 300 K, so it only shows that the capture is very fast.", "direct_multiphonon_cross_section_at_300_K_cm²": {"HSE06": 4.7e-15, "DD-r²SCAN": 3.5e-14, "HISS": 3.2e-14}, "its_range_among_the_hybrids_in_decades": 0.9, "in_HSE06": {"coupling_eV_per_u½Å": 0.039, "coupling_taken_at": "Cu_Zr(+1)", "Sommerfeld_factor_at_300_K": 1.0, "coefficient_at_300_K_cm³_per_s": 3e-08, "cross_section_cm²": {"150 K": 3.8e-15, "450 K": 5.3e-15}, "its_activation_energy_near_300_K_eV": 0.01}}, "agreement_between_methods": {"the_level_lies": {"in the gap's lower half": "HSE06, DD-r²SCAN and HISS"}, "the_lower_barrier_on_the_curves_is": {"the hole's": "HSE06, DD-r²SCAN and HISS"}, "the_electron's_capture_is": {"inverted": "HSE06, DD-r²SCAN and HISS"}, "the_hole's_capture_is": {"not inverted": "HSE06, DD-r²SCAN and HISS"}, "range_of_λ_among_the_hybrids_as_percent_of_its_mean": 18}, "atoms_in_HSE06": {"orbital_that_takes_the_carrier": "By Löwdin's projections at x = 0.5 and one k-point, which can make like atoms differ, it has 73% on O4 (mostly p), and 2% on the half of the atoms that is furthest from the defect.", "bonds_and_near_distances_that_change_most_Å_from_+1_to_0": ["Zr2–O4 2.448 → 2.138", "Zr2–O6 2.116 → 2.272", "Zr1–O4 2.363 → 2.206", "Zr1–O7 2.161 → 2.243", "O5–Zr3 2.314 → 2.253", "O2–Cu1 1.826 → 1.884"], "columns": "atom | place at x = 0, in Å from the defect's middle | move to x = 1, in Å | moments at x = 0 and 1, in μB | Bader charges likewise", "nearest_atoms": ["Cu1 | 0.00 0.00 0.00 | -0.13 0.06 -0.01 | 0.03 0.00 | 1.40 1.39", "O1 | -0.94 -1.53 -0.07 | -0.05 0.01 0.00 | 0.04 0.01 | -1.17 -1.18", "O2 | 1.23 -0.98 0.92 | -0.05 0.04 -0.03 | -0.01 0.00 | -1.20 -1.24", "O3 | 0.87 1.47 0.66 | -0.05 0.04 -0.02 | 0.01 0.00 | -1.23 -1.25", "O4 | -1.29 0.88 -0.96 | -0.18 0.06 0.02 | 0.86 0.03 | -0.69 -1.19", "Zr1 | -2.32 0.42 -3.04 | 0.03 0.03 0.11 | 0.01 0.01 | 2.73 2.73", "Zr2 | -2.77 2.69 -0.24 | 0.09 -0.11 -0.04 | 0.00 0.00 | 2.73 2.73", "O5 | -3.32 -1.10 -1.73 | -0.06 -0.04 0.01 | 0.01 0.00 | -1.39 -1.39", "O6 | -3.80 4.14 0.92 | -0.01 0.01 0.00 | 0.00 0.00 | -1.38 -1.39", "O7 | -3.42 1.47 -4.57 | 0.00 0.02 0.00 | 0.00 0.00 | -1.39 -1.39", "Zr3 | -4.54 -2.19 -3.37 | 0.01 0.01 0.01 | 0.00 0.00 | 2.73 2.73"]}, "curves_in_HSE06": {"columns": "x | Q in u½Å | the cell's energy in eV above its own minimum, of Cu_Zr(+1) | of Cu_Zr(0). Brackets mark a point that the curve leaves out, as one charge's electrons are changing their state there or before it, and a dash one that wasn't obtained.", "points": ["-1.91 | -5.15 | 2.623 | (5.120)", "-1.42 | -3.83 | 1.412 | (3.637)", "-0.93 | -2.51 | 0.601 | (2.457)", "-0.45 | -1.20 | 0.138 | (1.484)", "0.00 | 0.00 | 0.000 | 0.770", "0.25 | 0.67 | 0.044 | 0.455", "0.50 | 1.35 | 0.176 | 0.214", "0.75 | 2.02 | 0.387 | 0.057", "1.00 | 2.70 | (0.510) | 0.000", "1.40 | 3.78 | (0.669) | 0.172", "1.73 | 4.67 | (1.115) | 0.637", "2.05 | 5.52 | (1.896) | 1.441", "2.35 | 6.33 | (3.081) | 2.647"]}, "host_crystal": {"primitive_cell_Å": ["5.1534 0.0000 -0.0098", "0.0000 5.2249 0.0000", "-0.8617 0.0000 5.2606"], "supercell_matrix": [[-1, -2, -1], [1, -2, 1], [-2, 1, 1]], "nearest_image_Å": 12.5, "means_over_directions_in_r²SCAN": {"optical_permittivity": 4.86, "static_permittivity": 20.1, "mean_longitudinal_optical_phonon_meV": 87}, "masses_of_one_band_and_valley_in_HSE06": {"electron": {"density_of_states": 3.1, "harmonic_mean": 1.4}, "hole": {"density_of_states": 3.3, "harmonic_mean": 2.6}}}, "notes_on_the_results": {"notes_with_values_in_HSE06_unless_they_name_another_method": ["The search for starts, in HSE06 or r²SCAN, met a state well under its own lowest Cu_Zr(+1), at this charge or another, in which the host had rearranged further or another defect had formed. That state wasn't taken as a start.", "In HSE06 Cu_Zr(0) changes its electronic state on the way to the conduction band, probably as its remaining hole hops to the carrier's atom. Its curve is extended from before that change.", "In r²SCAN a carrier spread over the cell on relaxing, so there are no values.", "With no defect, this host traps two holes in HSE06 as an O–O bond, and this level is little deeper than that, if at all. "]}, "run_times": ["HSE06 relaxation and search for lower electronic states in our DFT code, 3 runs (144 atoms): 35 to 42 s each on one H100.", "HSE06 in our DFT code: both charges' relaxations, the points of both curves, and the searches for lower electronic states (144 atoms): 300 s on one H100.", "HSE06 relaxation of the perfect supercell, and band edges in the primitive cell, in our DFT code (144 atoms): 16 s on one H200.", "HSE06 electron–phonon couplings with the band edges in our DFT code (144 atoms): 91 s on one H100.", "DD-r²SCAN in our DFT code: both charges' relaxations, the points of both curves, and the searches for lower electronic states (144 atoms): 447 s on one H100.", "DD-r²SCAN relaxation of the perfect supercell, and band edges in the primitive cell, in our DFT code (144 atoms): 24 s on one H200.", "HISS in our DFT code: both charges' relaxations, the points of both curves, and the searches for lower electronic states (144 atoms): 423 s on one H100.", "HISS relaxation of the perfect supercell, and band edges in the primitive cell, in our DFT code (144 atoms): 33 s on one H200.", "r²SCAN in our DFT code: both charges' relaxations, the points of both curves, and the searches for lower electronic states (144 atoms): 1,100 s on 32 vCPUs (AMD EPYC 9755).", "r²SCAN relaxation of the perfect supercell, and band edges in the primitive cell, in our DFT code (144 atoms): 12 s on 32 vCPUs (AMD EPYC)."]}